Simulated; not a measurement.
{"formula": "BaSc2Ge3O10", "space_group": "P2_1/m", "property": "electric field gradients and quadrupole couplings", "method": {"name": "r²SCAN", "program": "dft", "known_error": "In our tests on 74 crystals, 83 quadrupole couplings of various elements lay typically 10% from the measured ones, and within 25% four times in five, though small ones can be far off."}, "notes": ["The gradients are for atoms at rest. Vzz is the tensor's principal value of largest size. A coupling is the size of eQVzz/h, for the isotope's tabulated quadrupole moment Q (Stone, IAEA, INDC(NDS)-0833, 2021). A site's number counts its element's sites in the structure's order.", "The remaining notes are on the crystal's structure and ground state.", "The gap in r²SCAN is typically 20 to 30% too narrow, by our tests."], "caution": "Some of these results are doubtful; see the notes after them.", "values": {"sites": {"Ba": {"Vzz_1e21_V_per_m2": 17.3, "asymmetry": 0.03, "isotope": "137Ba", "quadrupole_coupling_size_MHz": 98.7, "highest_NQR_line_MHz": 49.3}, "Sc": {"Vzz_1e21_V_per_m2": -3.3, "asymmetry": 0.96, "Vzz_axis": "at 23° to its shortest bond (to O)", "isotope": "45Sc", "quadrupole_coupling_size_MHz": 17.6, "highest_NQR_line_MHz": 3.39}, "Ge1": {"Vzz_1e21_V_per_m2": -6.09, "asymmetry": 0.6, "isotope": "73Ge", "quadrupole_coupling_size_MHz": 28.9, "highest_NQR_line_MHz": 4.67}, "Ge2": {"Vzz_1e21_V_per_m2": 8.44, "asymmetry": 0.78, "isotope": "73Ge", "quadrupole_coupling_size_MHz": 40.0, "highest_NQR_line_MHz": 6.33}, "O1": {"Vzz_1e21_V_per_m2": 9.04, "asymmetry": 0.32, "isotope": "17O", "quadrupole_coupling_size_MHz": 5.6, "highest_NQR_line_MHz": 1.65}, "O2": {"Vzz_1e21_V_per_m2": 9.18, "asymmetry": 0.05, "isotope": "17O", "quadrupole_coupling_size_MHz": 5.68, "highest_NQR_line_MHz": 1.7}, "O3": {"Vzz_1e21_V_per_m2": 8.13, "asymmetry": 0.21, "isotope": "17O", "quadrupole_coupling_size_MHz": 5.03, "highest_NQR_line_MHz": 1.5}, "O4": {"Vzz_1e21_V_per_m2": 9.17, "asymmetry": 0.15, "isotope": "17O", "quadrupole_coupling_size_MHz": 5.68, "highest_NQR_line_MHz": 1.7}, "O5": {"Vzz_1e21_V_per_m2": 10.0, "asymmetry": 0.75, "isotope": "17O", "quadrupole_coupling_size_MHz": 6.19, "highest_NQR_line_MHz": 1.71}, "O6": {"Vzz_1e21_V_per_m2": 9.37, "asymmetry": 0.19, "isotope": "17O", "quadrupole_coupling_size_MHz": 5.8, "highest_NQR_line_MHz": 1.73}}}, "structure": {"cell": {"a": 5.455, "b": 12.153, "c": 6.725, "beta": 107.66}, "sites": [["Ba", "2e", 0.2216, 0.25, 0.4681], ["Sc", "4f", 0.1408, 0.6043, 0.169], ["Ge", "2e", 0.4353, 0.25, 0.0204], ["Ge", "4f", 0.3028, 0.5434, 0.7011], ["O", "2e", 0.1229, 0.25, 0.8504], ["O", "2e", 0.7026, 0.25, 0.9314], ["O", "4f", 0.1122, 0.5344, 0.8704], ["O", "4f", 0.122, 0.606, 0.4709], ["O", "4f", 0.4394, 0.1378, 0.1873], ["O", "4f", 0.4707, 0.0767, 0.695]], "relaxed_in": "r²SCAN", "starting_structure": "a guess, made by putting other elements into another crystal's structure, and relaxing or resizing it with learned potentials"}, "ground_state": {"method": "r²SCAN", "program": "dft", "energy_above_hull_meV_per_atom": 0, "magnetic_order": "none"}, "notes_on_the_results": {"notes": ["Where the asymmetry is near 1, Vzz's sign and axis say little."]}, "run_times": {"this_property": ["r²SCAN single point with electric field gradients (32 atoms, 105 k-points): 15 s on 16 vCPUs (AMD EPYC)."]}}